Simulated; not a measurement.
{"formula": "SmNiO3", "space_group": "Pnma", "property": "surface energy and work function", "of": {"face": "(1 2 1)", "termination": "4 O, with O at 0.66 Å beneath it as cut"}, "method": {"name": "r²SCAN on a slab", "program": "our DFT code", "known_error": "In our r²SCAN tests on four faces of Fe and Ni, work functions were 0.25 to 1.0 eV too low, and Fe's mean surface energy matched measurement; other magnets' are untested."}, "notes": ["The slab was started in the crystal's magnetic order, and no other was tried at the face.", "The surface stress is rough: in our test on one face of a metal, it went from 0.8 to 1.9 N/m with the mesh and the thickness.", "The moments are sizes, for each element's outermost atoms, however deep those lie. Each is within a sphere whose radius is about 0.4 of its atom's shortest bond, so a change in that bond at the face changes the value by that alone.", "The cut breaks 14.8 Sm–O (2.35 to 2.63 Å) and 9.9 Ni–O (1.93 to 1.96 Å) bonds per nm², for the two new faces together.", "The slab's atoms weren't shaken in DFT, so any distortion that orders the orbitals at the face may have been missed. In our tests with a U on six faces whose ions have a choice of orbitals, shaking lowered two surface energies, by 12 and 23%.", "The slab is bare and stoichiometric. A learned potential (PET-OMat) chose its cut and starting positions, from which r²SCAN relaxed it. A reconstruction may have been missed, and no other thickness was tried.", "The remaining notes are on the crystal's structure and ground state.", "Sm is calculated as trivalent, with its 4f electrons held in the core, so their moment and levels are left out. Its PAW file is pslibrary's, regenerated with an added f projector that was set by agreement with VASP.", "Without a U, r²SCAN can turn an insulating oxide or halide with moments into a metal.", "r²SCAN can give a metal moments that are too large, or that the real one lacks, and can choose the wrong order."], "caution": "Some of these results are doubtful; see the notes after them.", "structure": {"cell": {"a": 5.437, "b": 7.532, "c": 5.291}, "sites": [["Sm", "4c", 0.056, 0.25, 0.4872], ["Ni", "4a", 0, 0, 0], ["O", "4c", 0.4844, 0.25, 0.5809], ["O", "8d", 0.2073, 0.5429, 0.7074]], "relaxed_in": "r²SCAN", "starting_structure": "a measured one from the Crystallography Open Database", "slab": {"atoms": 80, "thickness_A": 10.7, "surface_cell": {"a": 7.59, "b": 10.69, "gamma": 91.1}}}, "values": {"surface_energy_J_per_m2": 1.41, "work_function_eV": 5.92, "tensile_surface_stress_averaged_over_directions_N_per_m": 2.2, "outer_atoms_move_out_from_slab_middle_A": {"O": {"least": -0.24, "greatest": -0.09}}, "moment_within_spheres_of_topmost_atoms_μB": {"Ni": 0.85}, "their_moment_within_spheres_in_the_crystal_μB": {"Ni": 0.96}}, "ground_state": {"method": "r²SCAN", "program": "our DFT code", "energy_above_hull_meV_per_atom": 0, "magnetic_order_without_4f_moments": "ferromagnetic"}, "notes_on_the_results": {"notes": ["In r²SCAN+U (U = 2.4 eV on Ni) the crystal is a metal. Here it's relaxed and cut without the U, which our slabs keep only for closed shells, or for magnets with a clear gap. The slab's d or f electrons may still have settled in other orbitals than the crystal's, which isn't checked directly.", "Another cut of this face gives 1.72 J/m².", "The remaining notes are on the crystal's structure and ground state.", "Learned potentials relaxed some other structures of this formula and put them higher, and DFT didn't calculate them, so one may still be lower."]}, "run_times": {"this_property": ["The learned potential PET-OMat, first guess at the structure, which DFT may not use (20 atoms): 10 s on 4 vCPUs (AMD EPYC).", "The learned potential PET-OMat, screening and relaxations of candidate slabs, 4 runs: from 64 s (at most 96 atoms, 1 face) to 5.8 min (at most 96 atoms, 11 faces) on 16 vCPUs (AMD EPYC), summing to 11 min.", "Our DFT code, r²SCAN relaxation in a fixed cell (80 atoms, 20 k-points, spin-polarised, cell with vacuum, 12 steps): 20 s on one H100 GPU.", "Our DFT code, r²SCAN relaxation in a fixed cell, 4 runs (spin-polarised, cell with vacuum): from 58 s (40 atoms, 35 k-points, 6 steps) to 4.6 min (80 atoms, 20 k-points, 5 steps) on 16 vCPUs, summing to 11 min.", "Our DFT code, r²SCAN single point, 9 runs (spin-polarised): from 24 s (20 atoms, 990 k-points) to 10 min (80 atoms, 60 k-points, cell with vacuum) on 16 vCPUs, summing to 33 min.", "Together these used 14 vCPU-hours and 20 s of an H100.", "These runs were for 5 cuts of its faces together."]}}